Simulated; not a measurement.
{"molecule": "Sb(SH)3", "what": "The cross section and rate for the ionisation of tris(sulfanyl)antimony by electrons, with its polarisability, in the gas", "formula": "H3S3Sb", "ligands": {"SH": "sulfanyl"}, "about": "Each species is calculated as one molecule in vacuum, in its lowest form found. Molecules are chosen to fill series, and some have never been made.", "series": ["The ions of M(SH)3, in the gas", "The ions of SbX3, in the gas", "The ions of SbH₃₋ₙ(SH)ₙ, in the gas", "The ions of SbCl₃₋ₙ(SH)ₙ, in the gas", "The ions of Sb(SH)ₙ, in the gas"], "method": {"structure": "The lowest form found of the neutral, a singlet, from starts that the learned potential OrbMol-v2 proposed. It was relaxed in ωB97X-D3(BJ), in PySCF.", "cross_section": "The binary-encounter-Bethe (BEB) model of Kim and Rudd (Phys. Rev. A 50, 3954), a formula with no fitted constant, on the binding and kinetic energies of Hartree–Fock orbitals from PySCF 2.15.1. Those are in def2-TZVP. The level with the largest share (90%) of the orbital that ωB97X-D3(BJ)'s ion lacks is moved to ωB97M-V's vertical ionisation energy, as is any that lies above that, and the others keep Hartree–Fock's energies, which are often too deep. The rates depend strongly on those levels, so they're rougher than the peak. It's the total over all the ions that a collision gives, but leaves out excitation followed by autoionisation. Orbitals of like energies are listed together. Atoms beyond Ne have that basis uncontracted, and SBKJC core potentials, after Huo and Kim (Chem. Phys. Lett. 319, 576). Ionisation from those cores is left out.", "on_G₀W₀'s_levels": "The same sum, on ωB97X-D3(BJ)'s orbitals in that basis, with their binding energies from PySCF's G₀W₀ (density-fitted, by analytic continuation), and with no level moved. Each estimates a band of the photoelectron spectrum, without spin–orbit coupling, though beyond about 20 eV a real band often breaks up into satellites. Levels that DFT puts deeper than 40 eV only keep DFT's energies, and are marked so. A level's make-up is Löwdin's, in the free atoms' orbitals.", "dipole_and_polarisability": "ωB97M-V without its VV10 term, in PySCF, with all electrons in x2c-TZVPPall and diffuse functions. The polarisability is the electronic part alone, from the dipole in small static fields."}, "checks_against_measurements": ["On 13 measured peak cross sections of main-group molecules (etchants, CO2 and halides of Si, Ga, Ge and Sn), BEB on Hartree–Fock's levels is off by a mean of 1.54 Å² (20.6%), and it misses the limits that were set beforehand (20% in values, 50% in their differences, and 85% of those with the right sign). Its mean signed error is -9.8%, and its largest is 3.71 Å². Its differences between related molecules are 38% off, and 10 of the 11 that are clearly not zero have the right sign. On those 13, BEB on G₀W₀'s levels is off by 22.7%, and misses the limits too. On 7 more (alcohols, oxides of nitrogen and C2H2), which are too few to judge, the two are off by 12.5% and 20.6%, or 16.1% and 19.5% with a rough value for SiMe4.", "The rates, and the cross sections away from the peak, aren't checked.", "On 240 measured photoelectron bands up to 20 eV, of 50 small closed-shell molecules with no metal (matched in order), G₀W₀ is off by a mean of 0.24 eV (1.6%) and at most 1.0 eV, which passes the limit of 3% that was set beforehand. On 58 measured first bands of closed shells, many with heavy atoms, G₀W₀ is off by a mean of 0.15 eV (1.3%) and at most 0.5 eV, which passes the limit of 3% that was set beforehand. Radicals' aren't checked.", "On 16 measured polarisabilities (of hydrides, halides, three metallocenes and OsO4), ωB97M-V is off by a mean of 0.31 Å³ (3.6%), which passes the limit of 6% that was set beforehand, as do its trends. It had no case like this one, so this counts as unchecked."], "vertical_ionisation_energy_eV": {"ωB97M-V": 9.11, "PBE0-D3(BJ)": 8.9, "r²SCAN-D4": 8.78, "B2GP-PLYP-D3(BJ)": 9.04, "CCSD(T)": 9.12}, "Hartree–Fock_orbitals_[binding_eV,kinetic_eV,electrons]": [[9.4, 16.7, 2, "moved to the ionisation energy"], [10.0, 19.1, 2], [10.7, 17.7, 2], [11.0, 17.0, 2], [12.5, 15.9, 4], [14.5, 18.5, 4], [15.8, 16.3, 2], [19.0, 12.5, 2], [26.0, 12.0, 4], [27.3, 9.5, 2]], "BEB_cross_section_Å²": {"10 eV": 0.208, "12 eV": 1.36, "15 eV": 3.89, "20 eV": 8.01, "30 eV": 12.9, "50 eV": 16.0, "70 eV": 16.1, "100 eV": 14.9, "200 eV": 11.0, "500 eV": 6.07, "1000 eV": 3.59}, "its_peak": {"eV": 60, "Å²": 16.2}, "BEB_rate_coefficient_for_Maxwellian_electrons_m³_per_s": {"kT = 2 eV": {"value": 6.9e-16, "with_the_methods'_highest_and_lowest_ionisation_energies": [6.9e-16, 7.6e-16]}, "kT = 3 eV": {"value": 5.1e-15, "with_the_methods'_highest_and_lowest_ionisation_energies": [5.1e-15, 5.4e-15]}, "kT = 5 eV": {"value": 2.9e-14, "with_the_methods'_highest_and_lowest_ionisation_energies": [2.9e-14, 3.1e-14]}, "kT = 10 eV": {"value": 1.3e-13, "with_the_methods'_highest_and_lowest_ionisation_energies": [1.3e-13, 1.4e-13]}}, "on_G₀W₀'s_levels": {"G₀W₀_levels_[binding_eV,kinetic_eV,electrons,make-up]": [[9.2, 17.8, 2, "70% S 3p"], [9.5, 19.3, 2, "97% S 3p"], [10.2, 17.8, 2, "94% S 3p"], [10.5, 17.0, 2, "74% S 3p"], [11.9, 15.9, 4, "70% S 3p, 22% Sb 5p"], [13.7, 18.7, 4, "59% S 3p, 22% H 1s"], [14.8, 16.2, 2, "55% S 3p, 24% H 1s"], [17.4, 12.7, 2, "47% Sb 5s, 30% S 3p"], [22.3, 12.1, 4, "72% S 3s"], [23.5, 9.3, 2, "59% S 3s"]], "BEB_cross_section_Å²": {"10 eV": 0.266, "12 eV": 1.7, "15 eV": 4.68, "20 eV": 9.2, "30 eV": 14.6, "50 eV": 17.8, "70 eV": 17.7, "100 eV": 16.3, "200 eV": 11.9, "500 eV": 6.54, "1000 eV": 3.85}, "its_peak": {"eV": 58, "Å²": 17.9}, "BEB_rate_coefficient_for_Maxwellian_electrons_m³_per_s": {"kT = 2 eV": 8.4e-16, "kT = 3 eV": 6e-15, "kT = 5 eV": 3.4e-14, "kT = 10 eV": 1.5e-13}, "agreement": "Its first level, at 9.21 eV, is 1% above ωB97M-V's vertical ionisation energy without its spin–orbit shift. Its peak is 10% above that on Hartree–Fock's levels, and its rate at kT = 3 eV is 19% above theirs."}, "in_ωB97M-V": {"dipole_moment_D": 1.59, "mean_polarisability_Å³": 16.4}, "atoms_in_ωB97X-D3(BJ)_Å": "Sb 0.000 0.000 0.000; S -0.270 0.245 -2.367; H -1.216 -0.701 -2.446; S 0.968 2.194 0.064; H 1.521 1.997 1.269; S 2.046 -1.254 0.086; H 2.669 -0.480 -0.812", "run_times": ["ωB97X-D3(BJ) relaxations of a neutral species, with its vibrations, and its single points in four functionals and with spin–orbit coupling, and its ions at that structure, its Hartree–Fock orbitals and its dipole in small fields, in PySCF (7 atoms): 700 s on 4 vCPUs (AMD EPYC).", "ωB97X-D3(BJ) single points of a neutral and its cation, with the neutral's Hartree–Fock orbitals and G0W0 levels, in PySCF (7 atoms): 65 s on 4 vCPUs (AMD EPYC)."]}